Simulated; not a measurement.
{"formula": "AgRhS2", "space_group": "P2_1/m", "property": "lattice thermal conductivity", "of": {"temperature_K": 600}, "method": {"name": "the phonons' Boltzmann equation with three-phonon, four-phonon and isotope scattering, and wave-like tunnelling between branches, on forces from r²SCAN", "program": "The DFT code, phono3py 4.13 and FourPhonon 1.3, with our own scripts for the force constants", "known_error": "In our tests near 300 K, some in PBEsol, crystals that were too anharmonic for this method or had imaginary modes came out at 0.3 to 4 times the measured value."}, "notes": ["The crystal is taken as perfectly ordered, and any mixing of its elements on one kind of site, as in a solid solution, would usually lower the conductivity, and greatly if their masses differ widely.", "Wavevectors q are in the reciprocal axes of the conventional cell.", "The remaining notes are on the crystal's structure and ground state.", "r²SCAN puts Cu's and Ag's filled d levels too high, so such a compound's gap is typically 0.6 to 1.1 eV too narrow, and can close."], "caution": "Some of these results are doubtful; see the notes after them.", "values": {"conductivity_W_per_m_K": null}, "structure": {"cell": {"a": 6.127, "b": 3.534, "c": 7.43, "beta": 105.97}, "sites": [["Ag", "2e", 0.2211, 0.25, 0.001], ["Rh", "2e", 0.7501, 0.25, 0.4971], ["S", "2e", 0.1362, 0.25, 0.6691], ["S", "2e", 0.3576, 0.25, 0.333]], "relaxed_in": "r²SCAN", "starting_structure": "a calculated one from the Open Quantum Materials Database"}, "ground_state": {"method": "r²SCAN", "program": "dft", "energy_above_hull_meV_per_atom": 0, "magnetic_order": "none"}, "notes_on_the_results": {"notes": ["The conductivity isn't settled, since at 600 K the calculated widths of its phonons are on average 16.5% of their frequencies, counting none as over 100%, and we trust this perturbation theory only up to 8%. Without four-phonon scattering, whose calculated rates are unsure once they are so high, the mean width would be 3.3%. The fitted force constants give no imaginary phonon.", "The solution itself came to 4.43 W/(m K), as a mean over directions. That and the figures below may be far off, and count as no values. In our tests, crystals that were too anharmonic mostly came out at 0.4 to 0.9 times their measured conductivities, but CuI at 4 times. The force constants were fitted to the forces in 178 randomly displaced supercells, with Born charges found by perturbation theory with r²SCAN.", "By direction, the solution came to 4.84 W/(m K) along a, 5.35 along b and 3.18 along c, and its principal values are 3.09, 4.85 and 5.35. The lowest lies 3° from the normal to a and b.", "The heat capacity is 2.08 MJ/(m³ K). In displacements as large as classical thermal motion's, the cubic forces are 21% of the harmonic ones. The strongest bonds set that figure, which says little of a loosely held atom. Over all the modes, most of which carry little heat, the phonons' widths are on average 16.5% of their frequencies, and would be 3.3% without four-phonon scattering. Four-phonon collisions make 30% of the scattering of those that carry the heat.", "Half of the heat is carried by phonons below 124 cm⁻¹, and nine tenths below 209, in a spectrum that reaches 410 and whose widest gap runs from 247 to 278. Half is carried by free paths of over 11 nm, in modes that hold 5.6% of the heat capacity. Half is carried by phonons that are faster than 3.1 km/s, and half by those that live longer than 3.5 ps. These medians follow whichever modes still carry the heat, so more scattering can raise them.", "By frequency, in steps of 25 cm⁻¹ from zero, the shares of the heat are 5, 1, 4, 16, 24, 16, 14, 7, 6 and 3%, with 3% above 250. By branch, counted from the lowest at each wavevector, the first 6 carry 5, 1, 0, 0, 15 and 13%, and the other 18 together 66%.", "These are the 8 modes with the largest shares of the heat on this mesh of 1,377 wavevectors, each with its number of equivalent wavevectors, its frequency, speed and lifetime, and their joint share: branch 1 at q = (1/9, 0, 0), ×2, 13 cm⁻¹, 4.3 km/s, 38 ps, 1.3%; branch 1 at q = (0, 1/17, 0), ×2, 7 cm⁻¹, 1.4 km/s, 250 ps, 0.9%; branch 1 at q = (1/9, 1/17, 0), ×4, 15 cm⁻¹, 3.9 km/s, 18 ps, 0.8%; branch 1 at q = (0, 0, 1/9), ×2, 6 cm⁻¹, 1.2 km/s, 120 ps, 0.3%; branch 7 at q = (1/3, 1/17, −2/9), ×4, 120 cm⁻¹, 5.1 km/s, 4.9 ps, 0.3%; branch 7 at q = (1/9, 1/17, −1/3), ×4, 89 cm⁻¹, 5.4 km/s, 4.0 ps, 0.2%; branch 7 at q = (2/9, 2/17, 0), ×4, 108 cm⁻¹, 5.0 km/s, 4.7 ps, 0.2%; branch 7 at q = (1/9, 3/17, 1/9), ×4, 114 cm⁻¹, 5.0 km/s, 4.6 ps, 0.2%. The modes nearest Γ also stand for the longer waves that the mesh misses, so their shares, and those of the lowest frequencies, depend on the mesh. The four-phonon rates are sampled at random, so the lifetime and share of a mode that is scattered mostly that way can be far off.", "It would be 95% higher without four-phonon scattering, the same with one isotope of each element, and 1% lower by relaxation times, which treat every collision as resisting the flow. The rise without four-phonon scattering is more than those collisions' share suggests, partly since it rests on modes with little other scattering, which are sampled coarsely. Tunnelling between modes gives 3% of it, or 0.15 W/(m K), which is left out of the shares of the heat above. In grains of 100 nm, whose walls scatter every phonon, it is 3.93 W/(m K), or 89% as much. That includes 0.15 W/(m K) of tunnelling, which was calculated again with the walls' scattering added to the modes' widths. Of the heat in those grains, tunnelling aside, half is carried below 129 cm⁻¹ and nine tenths below 212, and the lowest three branches carry 3%. With tunnelling, the conductivity within such a grain is 4.40 W/(m K) along a, 4.76 along b and 2.75 along c. Tunnelling isn't calculated again for the mean values without four-phonon scattering and with one isotope of each element, but is held at 0.15 W/(m K).", "By the fitted force constants, the lowest optical mode at Γ is 32 cm⁻¹, moving the atoms mostly along a, with 98% of its kinetic energy on Ag; and the lowest mode of the waves that double the cell, at q = (1/2, 1/2, 1/2), is 16 cm⁻¹, moving the atoms mostly along b, with 98% of its kinetic energy on Ag. Under 40 cm⁻¹ the fit can be off by tens of cm⁻¹, and can hide a weak instability. A mode can be low because its atoms are heavy, so these shares needn't show which atom is held most loosely.", "At 600 K its phonons are strongly damped. Heat then also shifts their frequencies, which is left out, and can change the value by a third or more.", "A separate calculation of its harmonic spectrum, by frozen waves, found no imaginary mode at its own wavevectors."]}, "run_times": {"this_property": ["Drawing of randomly displaced supercells: 1 s on 4 vCPUs (AMD EPYC).", "r²SCAN single point, 70 runs: from 7 s (40 atoms, 10 k-points) to 19 s (40 atoms, 24 k-points) on 16 vCPUs (AMD EPYC), summing to 12 min.", "r²SCAN single point, 112 runs: from 10 s (24 atoms, 10 k-points) to 31 s (40 atoms, 2×2×2 k-mesh) on 4 vCPUs (AMD EPYC), summing to 34 min.", "r²SCAN DFPT permittivity and Born charges with their ground state (8 atoms, 144 k-points, further k-points of its own for the field's response): 38 s on 16 vCPUs (AMD EPYC).", "phono3py and FourPhonon, phonon Boltzmann transport with three-phonon scattering and randomly sampled four-phonon processes, after a fit of force constants to given forces (8 atoms, 1,377 three-phonon q-points): 6.1 min on 16 vCPUs (AMD EPYC).", "Together these used 7.3 vCPU-hours."]}}